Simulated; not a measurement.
{"formula": "SrCuTeF", "space_group": "P4/nmm", "property": "point defect", "of": {"defect": "Cu vacancy"}, "method": {"name": "DD-RSH-CAM supercell at one k-point, with the atoms held where r²SCAN left them after a search in PBEsol, and corrected for its size", "program": "VASP 6.6.1, with our DFT code for the band gap and the permittivities, and pydefect 0.10.1 for the correction", "known_error": "This sort of defect wasn't checked systematically, but donors' levels deeper than 0.1 eV were 0.4 eV from measured ones on average, and anion vacancies' 0.2 eV."}, "notes": ["Charges from +1 to −1 were calculated, in a supercell of 48 atoms whose images lie 9.5 Å apart. There, at one mean-value k-point, away from Γ, VASP relaxed seven defect structures with PBEsol, and then, with r²SCAN, the best at each charge that the defect held. A relaxation stops, often at its first step in the second functional, once it is predicted to gain under 4 meV more in the first or 8 meV in the second, and that gain is counted. One that runs out of steps may have up to 50 meV left. The size correction (after Kumagai and Oba) uses a static permittivity of 12.1 to 13.1 by axis.", "A shallow level's depth isn't the hybrid's own, since the model takes its mass and permittivity from the study in r²SCAN.", "The remaining notes are on the crystal's structure and ground state.", "r²SCAN puts Cu's and Ag's filled d levels too high, so such a compound's gap is typically 0.6 to 1.1 eV too narrow, and can close.", "With spin–orbit coupling a gap in r²SCAN is usually too narrow, so it needn't be nearer the real one than the gap without."], "caution": "Some of these results are doubtful; see the notes after them.", "structure": {"origin_choice": 2, "cell": {"a": 4.24, "c": 9.206}, "sites": [["Sr", "2c", 0.25, 0.25, 0.3542], ["Cu", "2a", 0.75, 0.25, 0], ["Te", "2c", 0.25, 0.25, 0.8262], ["F", "2b", 0.75, 0.25, 0.5]], "relaxed_in": "r²SCAN", "starting_structure": "a calculated one from the Materials Project"}, "values": {"host_band_gap_eV": 3.24, "stable_charges": [0, -1], "transition_levels": [{"charges": "0/-1", "above_valence_band_eV": 0.08, "below_conduction_band_eV": 3.16, "kind": "shallow acceptor"}]}, "ground_state": {"method": "r²SCAN", "program": "our DFT code", "energy_above_hull_meV_per_atom": 11, "magnetic_order": "none"}, "notes_on_the_results": {"notes": ["VASP then ran DD-RSH-CAM on two of the defect's structures and on the perfect cell, with the atoms held. Those are the states that were stable in r²SCAN or might become so, and the hybrid hasn't tested any other charge. The valence-band top is the perfect cell's highest level, moved by r²SCAN's step from its k-point to the true top, and the gap of 3.2 eV is DD-RSH-CAM's by our DFT code. These values leave out spin–orbit coupling, which narrows the ground state's gap by 0.15 eV. DD-RSH-CAM's share of exact exchange falls from 100% at short range to 17% at long range, which is the inverse of the crystal's electronic permittivity, and is half way between at 0.4 Å. In our tests DD-RSH-CAM gives Cu₂O its measured gap, but makes those of CuCl, CuBr and CuI 0.5 to 0.8 eV too wide.", "As the Fermi level rises through the gap, the defect's charge goes from 0 to −1. (0/−1) is shallow: no deeper state of its hole was found, and a hydrogen-like model with a calculated band mass of 0.93 free-electron masses binds it by roughly 0.082 eV. No positive state was found to be stable in the gap.", "Counting from the valence-band top, the study from r²SCAN's energies, in HSE06's gap of 2.5 eV, has (0/−1) shallow, about 0.082 eV from the valence-band top by a hydrogen-like model.", "At a charge of −1, its 4 nearest Te (at first 2.66 Å away) move by under 0.05 Å on average, and its 4 nearest Cu (at first 3.00 Å away) move by under 0.05 Å on average.", "In DD-RSH-CAM some of the charge is in a band at a charge of 0, so that state is left out.", "These further numbers aren't settled. A state at a charge of 0 isn't counted, since some of the charge is in a band. If it is counted, then by DD-RSH-CAM's own states, at 0 and −1, (0/−1) lies 0.44 eV above the valence-band top. The energy of so spread a hole depends on the cell. At its one k-point, the perfect crystal's highest filled level lies 0.09 eV below the valence-band top, and the hole gains up to 0.30 eV by exchange with itself."]}, "run_times": {"this_property": ["Our DFT code, r²SCAN DFPT permittivity and Born charges with their ground state (8 atoms, 100 k-points, further k-points of its own for the field's response): 52 s on 4 vCPUs (AMD EPYC).", "Our DFT code, RPA@r²SCAN dielectric matrix at one q-point with its ground state (8 atoms, 4 k-points, 690 empty bands, 150 eV screening cutoff): 11 s on 16 vCPUs (AMD EPYC).", "Our DFT code, DD-RSH-CAM single point (8 atoms, 64 k-points): 23 s on 16 vCPUs (AMD EPYC).", "Our DFT code, r²SCAN single point (8 atoms, 64 k-points): 6 s on 4 vCPUs (AMD EPYC).", "Our DFT code, HSE06 single point (8 atoms, 64 k-points): 17 s on 16 vCPUs (AMD EPYC).", "Our DFT code, r²SCAN single point with band energies (8 atoms, 128 k-points, bands at 4 k-points): 9 s on 4 vCPUs (AMD EPYC).", "Our DFT code, r²SCAN DFPT Γ-point phonons, permittivity and Born charges with their ground state (8 atoms, 100 k-points, further k-points of its own for the field's response): 28 s on 16 vCPUs (AMD EPYC).", "pydefect, finite-size charge corrections, 7 runs: 2 to 3 s each on 4 vCPUs (AMD EPYC), summing to 15 s.", "Its runs, timed or not, include those on the perfect crystal, and the semilocal search for the defect's structures."]}}